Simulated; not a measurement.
{"formula": "AuIrSe4", "space_group": "P2/m", "property": "effective masses", "method": {"name": "r²SCAN without spin–orbit coupling or phonons, as the bare bands' conductivity masses, averaged over each edge's carriers at 300 K", "program": "The DFT code and BoltzTraP2 26.3.1"}, "notes": ["A carrier's mass is the harmonic mean over directions.", "The distance to the next band is the least at one k-point, among the states within 0.1 eV of the edge.", "Coordinates of k are in the reciprocal axes of the conventional cell."], "caution": "Some of these results are doubtful; see the notes after them.", "structure": {"cell": {"a": 4.908, "b": 3.737, "c": 7.24, "beta": 91.61}, "sites": [["Au", "1a", 0, 0, 0], ["Ir", "1f", 0, 0.5, 0.5], ["Se", "2m", 0.2975, 0, 0.3967], ["Se", "2n", 0.208, 0.5, 0.8182]], "relaxed_in": "r²SCAN", "starting_structure": "a calculated one from the Alexandria database"}, "values": {"electron_mass_mₑ": 0.34, "electron_masses_by_direction_mₑ": {"along b": 0.23, "at 8° from [10−1]": 0.25, "at 13° from [101]": 4.3}, "electron_density_of_states_mass_mₑ": 1.3, "effective_density_of_conduction_states_at_300_K_per_cm3": 3.5e+19, "conduction_bottom_at": "near k = (0.49, 0.27, −0.01)", "distance_to_the_next_conduction_band_eV": 0.85, "hole_mass_mₑ": 0.66, "hole_masses_by_direction_mₑ": {"at 8° from [10−1]": 0.46, "along b": 0.48, "at 26° from the normal to the bc plane": 3.1}, "hole_density_of_states_mass_mₑ": 1.1, "effective_density_of_valence_states_at_300_K_per_cm3": 2.9e+19, "valence_top_at": "zone-boundary point k = (0.5, 0, −0.5)", "distance_to_the_next_valence_band_eV": 0.63}, "ground_state": {"method": "r²SCAN", "program": "dft", "energy_above_hull_meV_per_atom": 0, "magnetic_order": "none"}, "notes_on_the_results": {"notes": ["The gap of these bands, 0.30 eV, is well under HSE06's with spin–orbit coupling, 0.67, so a light band's mass is probably too light.", "The remaining notes are on the crystal's structure and ground state.", "In r²SCAN, a gap as narrow as this crystal's is often half the real one, or less."], "on_the_method": {"known_error": "These bands' gap is far from HSE06's, which our tests don't cover, and a light band's mass can then be off by a factor of two or more."}}, "run_times": {"this_property": ["r²SCAN single point with band energies, 2 runs (6 atoms, 180 k-points): 10 s (bands at 1 k-point) and 15 s (bands at 110 k-points) on 4 vCPUs (AMD EPYC).", "r²SCAN single point with band energies, 4 runs (6 atoms, 180 k-points): from 7 s (bands at 269 k-points) to 8 s (bands at 320 k-points) on 16 vCPUs (AMD EPYC), summing to 30 s.", "BoltzTraP2, band interpolation and Boltzmann transport (6 atoms, 2 bands, 623 irreducible k-points): 7 s on 4 vCPUs (AMD EPYC).", "Together these used 10 vCPU-minutes."]}}